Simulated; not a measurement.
{"formula": "AlOCl", "space_group": "Pmmn", "property": "relaxed structure and ground state", "method": {"name": "PBE0", "program": "dft", "in_general": "The crystal is relaxed with density functional theory in a plane-wave PAW code, using PBE0, a hybrid functional with a quarter of exact exchange, with spin. DFT starts from a learned potential's guess (PET-MAD or PET-OMat) where that lies near the starting structure, and from the starting structure too where the guess goes far. A few collinear magnetic orders are tried wherever a moment survives, and the relaxation keeps the starting symmetry unless such an order lowers it. All this is at 0 K, for perfectly ordered crystals, without zero-point energy, spin–orbit coupling, a Hubbard U or long-range dispersion forces. Here r²SCAN relaxes each crystal first and searches its magnetic orders. PBE0 then relaxes it again on a coarser k-mesh, and its energy is corrected to the usual mesh by the change that r²SCAN shows between the two. In HSE06, where we tested it, that leaves an error of about 2 meV per atom in an insulator, and up to 20 in a metal. Where both functionals give a crystal no moments and a gap of over 0.15 eV, and r²SCAN shows that the coarser mesh displaces its structure, that is corrected in the same way."}, "structure": {"origin_choice": 2, "cell": {"a": 3.142, "b": 3.621, "c": 8.818}, "sites": [["Al", "2a", 0.25, 0.25, 0.0928], ["O", "2b", 0.25, 0.75, 0.0433], ["Cl", "2b", 0.25, 0.75, 0.7174]], "relaxed_in": "PBE0", "starting_structure": "a calculated one from the Materials Project", "before_relaxation": {"space_group": "Pmmn", "origin_choice": 2, "cell": {"a": 3.141, "b": 3.619, "c": 7.926}, "sites": [["Al", "2a", 0.25, 0.25, 0.1036], ["O", "2b", 0.25, 0.75, 0.0486], ["Cl", "2b", 0.25, 0.75, 0.6856]]}}, "values": {"volume_Å3_per_atom": 16.72, "density_g_per_cm3": 2.6, "formation_energy_eV_per_atom": -2.507, "band_gap_eV": 8.04, "least_direct_gap_eV": 8.23, "magnetic_order": "none"}, "notes_on_the_results": {"notes": ["Relaxed AlOCl: space group Pmmn, 6 atoms in the primitive cell, 16.72 Å³ per atom, 2.60 g/cm³", "Neighbours: Al has 4 O (2 at 1.86 and 2 at 1.98 Å) and 2 Cl at 2.30 Å [AlO₄Cl₂ octahedron, angles 82 to 105°]. O has 4 Al (2 at 1.86 and 2 at 1.98 Å). Cl has 2 Al at 2.30 Å (86° apart). The shortest Al–Al distance is 2.90 Å.", "The strongest bonds, judged by their lengths, form layers, and the shortest contact between those is Cl–Cl at 4.52 Å.", "Formation energy: −2.507 eV per atom, from fcc Al (space group Fm-3m), O₂ molecules and Cl₂ molecules.", "Magnetism: no moments.", "r²SCAN had relaxed the crystal to 15.36 Å³ per atom.", "Band gap (PBE0): 8.04 eV, indirect, from a point near k = (0.45, 0, 0.5) to Γ. The least direct gap is 8.23 eV, at Γ. On this structure r²SCAN's gap is 6.61 eV, and its least direct gap is 6.90 eV. Here k is in the reciprocal axes of the conventional cell."]}, "run_times": {"this_calculation": ["r²SCAN single point, 3 runs (6 atoms): from 7 s (36 k-points) to 12 s (378 k-points) on 4 vCPUs (Intel Xeon), summing to 28 s.", "r²SCAN relaxation, 2 runs (6 atoms): 20 s (100 k-points, 9 steps) and 22 s (400 k-points, 2 steps) on 4 vCPUs (Intel Xeon).", "PBE0 relaxation, 2 runs (6 atoms, 36 k-points): 12 s (2 steps) and 21 s (10 steps) on 16 vCPUs (Intel Xeon).", "r²SCAN single point with band energies, 3 runs (6 atoms, 100 k-points): from 7 s (bands at 17 k-points) to 11 s (bands at 125 k-points) on 4 vCPUs (Intel Xeon), summing to 25 s.", "PBE0 single point with band energies (6 atoms, 64 k-points, bands at 3 k-points): 7 s on 16 vCPUs (Intel Xeon).", "Together these used 17 vCPU-minutes."]}}